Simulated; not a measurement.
{"formula": "HfGeO4", "space_group": "I4_1/a", "property": "point defect", "of": {"defect": "Nb on Hf's site"}, "method": {"name": "r²SCAN supercell at one k-point, searched from several starting structures in PBEsol, relaxed in VASP, given its energies by single points in our DFT code, corrected for its size, and set against HSE06's band edges, with VASP's changes of energy in a larger supercell of 192 atoms", "program": "VASP 6.6.1 for the supercells' structures, with our DFT code for their energies, our DFT code for the band edges and the permittivity, and pydefect 0.10.1 for the correction", "known_error": "Twenty donors' levels were 0.15 eV from measured ones on average, but the seven deeper than 0.1 eV were 0.4 off and the worst 1.4; formation energies were 0.5 eV off for Schottky and Frenkel pairs, nearly all in halides, and a like calculation of neutral oxygen vacancies was 0.8 eV off; those tests had no larger supercell. All those tests but the oxygen vacancies' had VASP's energies for the supercells, and not our DFT code's. The cells weren't relaxed again in our DFT code, which would usually change the energies only slightly. A capture's relaxation and emission peak are more sensitive to that."}, "notes": ["Charges from +1 to −1 were calculated, in a supercell of 96 atoms whose images lie 9.7 Å apart. There, at one mean-value k-point, away from Γ, VASP relaxed 13 defect structures with PBEsol, and then, with r²SCAN, the best at each charge that the defect held. A relaxation stops, often at its first step in the second functional, once it is predicted to gain under 4 meV more in the first or 8 meV in the second, and that gain is counted. One that runs out of steps may have up to 50 meV left. The size correction (after Kumagai and Oba) uses a static permittivity of 13.9 to 17.3 by axis.", "Where Nb has a partly filled d or f shell, its levels are less sure, since r²SCAN misplaces such a shell.", "Each charge's spin was chosen at a k-point that splits degenerate levels, and in PBEsol unless another came close there, so a higher one may be the true one. Only the nearest neighbours are listed, so longer bonds may be left out. HSE06 often makes so wide a gap too narrow, by a few tenths of an eV or, in the widest, by over 2 eV, so levels may lie further from one edge or both than is given, and one just inside the true gap may be missed. The edges' error also passes into the formation energies of charged states, and of those with a shallow or localised carrier.", "The remaining notes are on the crystal's structure and ground state.", "The gap in r²SCAN is typically 20 to 30% too narrow, by our tests."], "caution": "Some of these results are doubtful; see the notes after them.", "values": {"host_band_gap_eV": 6.21, "stable_charges": [1, 0, -1], "transition_levels": [{"charges": "+1/0", "above_valence_band_eV": 3.66, "below_conduction_band_eV": 2.55}, {"charges": "0/-1", "above_valence_band_eV": 5.16, "below_conduction_band_eV": 1.05}], "formation_energy_with_fermi_level_at_valence_band_top_eV": {"+1": -2.84, "0": 0.82, "-1": 5.98}, "formation_energy_with_fermi_level_in_mid_gap_eV": 0.27, "growth_for_these_energies": {"favours_the_defect": "most", "chemical_potentials_from_elements_at_0_K_eV": {"Nb": -3.29, "Hf": -6.06}, "in_equilibrium_with": ["elemental Ge", "solid GeO₂ from the Materials Project", "solid Nb₂O₅ from the Materials Project"]}, "unpaired_electrons": {"+1": 0, "0": 1, "-1": 2}, "capture_of_a_carrier": {"charge_before": 0, "captures": "hole", "zero_phonon_line_eV": 3.66, "relaxation_energy_eV": 0.87, "mean_phonon_energy_meV": 73, "huang_rhys_factor": 12.0, "classical_barrier_to_nonradiative_capture_eV": 2.24, "emission_peak_if_radiative_eV": 2.79, "emission_width_at_300_K_eV": 0.63}}, "structure": {"origin_choice": 2, "cell": {"a": 4.854, "c": 10.52}, "sites": [["Hf", "4a", 0, 0.25, 0.125], ["Ge", "4b", 0, 0.25, 0.625], ["O", "16f", 0.1725, 0.0183, 0.2933]], "relaxed_in": "r²SCAN", "starting_structure": "a measured one from the Crystallography Open Database"}, "ground_state": {"method": "r²SCAN", "program": "our DFT code", "energy_above_hull_meV_per_atom": 0, "magnetic_order": "none"}, "notes_on_the_results": {"notes": ["Aligned by the mean electrostatic potential, HSE06's valence-band top lies 0.79 eV below r²SCAN's, and its conduction-band bottom 0.44 eV above r²SCAN's, whose gap is 4.99 eV with the supercell's settings. These values leave out spin–orbit coupling, which hardly changes the ground state's gap. Unless it is said below, a deep level stays put while those edges move, so its depth changes by that edge's shift.", "The formation energies and levels are from single points in our DFT code with r²SCAN, at the same k-point, on the structures that VASP relaxed: the perfect cell's and the defect's at charges of +1, 0 and −1. The elements' energies are our DFT code's too, as the chemical potentials are. The structures, the spins, the orbitals that decide which states count, the changes in the larger supercell and the relaxation that follows a capture are VASP's. So are r²SCAN's own gap and band edges above, and the energy by which the perfect crystal traps a carrier, which therefore compares only roughly with the energies here.", "With r²SCAN, VASP also relaxed the states that are stable or nearly so in a larger supercell, of 192 atoms whose images lie 13.7 Å apart, and corrected them likewise. That changed their energies by 0.00 eV at +1, 0.00 eV at 0 and −0.01 eV at −1. The results include those changes, while the structures, the relaxation that follows a capture and any other state's energy are the first cell's. Counting from the valence-band top, the first cell alone gave (+1/0) at 3.66 eV; (0/−1) at 5.17 eV.", "At a charge of +1, it has 8 O at 2.05 to 2.22 Å, where Hf had 8 O at 2.13 to 2.26 Å. At a charge of 0, with one unpaired electron and 90% of the atoms' spin on one Nb, it has 8 O at 2.15 to 2.23 Å, where Hf had 8 O at 2.13 to 2.26 Å. At a charge of −1, with two unpaired electrons and 92% of the atoms' spin on one Nb, it has 8 O at 2.20 to 2.34 Å, where Hf had 8 O at 2.13 to 2.26 Å.", "At a charge of 0 the defect can capture a hole from the valence-band top, which frees 3.66 eV. The atoms then move, by 1.6 amu^½ Å in mass-weighted distance, and give 0.87 eV to phonons, so the emission peaks at 2.79 eV. Of that relaxation, 0.33 eV is the correction for the cell's size, mostly for the ions' polarisation beyond it. The motion and its forces are only those within the cell. By the forces that set off that motion, the phonons' mean energy is 73 meV, and so the Huang–Rhys factor is 12. That makes the band 0.59 eV wide at half its height in the cold, and 0.63 eV at 300 K. The two states' parabolas cross 2.2 eV up, which is the classical barrier to capture without light. Any error in HSE06's gap passes into these energies. Stiff modes rule the phonons' mean energy, so the Huang–Rhys factor is a lower bound. This isn't the light of a transition within Nb's own d or f shells, which wasn't calculated. The hole is taken from its band's edge, though by this method it first traps itself in this crystal, by 0.50 eV, which would lower the zero-phonon line by as much. In our tests in GaN, this method's emission peaks were 0.15 to 0.9 eV too low.", "O₂ is taken as no richer than at 1000 K and 1 bar, and all else is at 0 K. With the Fermi level less than 2.84 eV above the valence-band top, or less than 0.23 eV below the conduction-band bottom, its energy is below zero, so it would form until it had pushed the Fermi level back."]}, "run_times": {"this_property": ["Our DFT code, r²SCAN single point, 5 runs: from 5 s (12 atoms, 75 k-points) to 4.0 min (96 atoms, 1 k-point, spin-polarised, charged cell) on 4 vCPUs (Intel Xeon), summing to 8.8 min.", "Our DFT code, HSE06 single point with band energies (12 atoms, 4×4×4 k-mesh, bands at 2 k-points): 31 s on 16 vCPUs (AMD EPYC).", "Our DFT code, r²SCAN single point with band energies (12 atoms, 147 k-points, bands at 4 k-points): 5 s on 4 vCPUs (Intel Xeon 6975P-C).", "Our DFT code, r²SCAN DFPT Γ-point phonons, permittivity and Born charges with their ground state (12 atoms, 75 k-points, further k-points of its own for the field's response): 48 s on 4 vCPUs (Intel Xeon 6975P-C).", "pydefect, finite-size charge corrections, 17 runs: 2 to 4 s each on 4 vCPUs, summing to 37 s.", "Its runs, timed or not, include those on the perfect crystal, and any on an element, but not those behind its hull of competing phases."]}}